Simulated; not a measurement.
{"formula": "HoCo5P3", "space_group": "Pnma", "property": "orbital make-up of the electronic states", "method": {"name": "r²SCAN, with Löwdin's projections of the states", "program": "our DFT code", "known_error": "In our tests on 61 crystals, our DFT code and VASP agreed within 0.05 eV on a centre and 1 point on a share nine times in ten, but another choice of orbitals often changes a share by 10 to 60% of itself, and typically moves a centre by 0.1 eV, or by 0.3 for an early metal's d and 0.7 for a metal's p."}, "notes": ["Our DFT code projects the states on free atoms' orbitals, made orthogonal by Löwdin's method, and our own script averages over energy, so counts and shares are approximate.", "A shell's centre is the mean energy of the middle 80% of its filled states, over all its element's atoms, and its marks are the means around their 10% and 90% points. Its count includes its share of the bonds, so a formally empty shell has one too.", "Energies are from the Fermi level, and states are counted down to −12 eV, or −17 for Ho 5d and P 3p. A shell may have gaps between its marks, so its centre is a mean and needn't be a level. Weight in a distant band can pull a mark far out, and the centre too.", "Densities of states are of both spins, and are converged to about 5%, except beside narrow peaks and in dips. Those at the Fermi level are averaged over about 0.1 eV, so beside a steep edge they take in its tail.", "The rest of the states lies in shells that aren't named, such as most elements' outer s, or in no orbital, as between the atoms. Most metals' empty p shells aren't projected on, so their neighbours' counts and shares take in part of that weight.", "The d shell of Ho is wide enough to take in part of the neighbours' states, so its weight in the filled states and at the Fermi level can be too high.", "The remaining notes are on the crystal's structure and ground state.", "Ho is calculated as trivalent, with its 4f electrons held in the core, so their moment and levels are left out. Its PAW file is pslibrary's, regenerated with an added f projector that was set by agreement with VASP.", "r²SCAN can give a metal moments that are too large, or that the real one lacks, and can choose the wrong order."], "values": {"filled_shells": {"Ho 5d": {"electrons_per_atom": 2.5, "centre_eV": null, "lower_mark_eV": null, "upper_mark_eV": -0.7}, "Co 3d": {"electrons_per_atom": 7.9, "centre_eV": -2.16, "lower_mark_eV": -4.7, "upper_mark_eV": -0.7}, "P 3p": {"electrons_per_atom": 3.7, "centre_eV": -5.33, "lower_mark_eV": -7.2, "upper_mark_eV": -2.6}}, "states_at_the_fermi_level_per_eV_per_atom": 0.22, "mean_states_per_eV_per_atom_in_ranges_from_the_fermi_level": {"−1.5 to 0 eV": 1.17, "−0.3 to 0 eV": 0.42, "0 to 0.3 eV": 0.22, "0 to 1.5 eV": 0.5}, "shares_at_the_fermi_level_percent": {"Co 3d": 72, "P 3p": 12, "Ho 5d": 9, "the rest": 6}, "states_at_the_fermi_level_per_eV_per_atom_of_its_element": {"Ho 5d": 0.19, "Co 3d": 0.29, "P 3p": 0.081}}, "structure": {"cell": {"a": 11.611, "b": 3.637, "c": 10.178}, "sites": [["Ho", "4c", 0.2018, 0.25, 0.0818], ["Co", "4c", 0.1761, 0.25, 0.7798], ["Co", "4c", 0.1981, 0.25, 0.383], ["Co", "4c", 0.4323, 0.25, 0.967], ["Co", "4c", 0.4874, 0.25, 0.5942], ["Co", "4c", 0.4909, 0.25, 0.2121], ["P", "4c", 0.1132, 0.25, 0.5814], ["P", "4c", 0.3679, 0.25, 0.7706], ["P", "4c", 0.3923, 0.25, 0.3982]], "relaxed_in": "r²SCAN", "starting_structure": "a calculated one from the Materials Project"}, "ground_state": {"method": "r²SCAN", "program": "our DFT code", "energy_above_hull_meV_per_atom": 0, "magnetic_order_without_4f_moments": "antiferromagnetic"}, "notes_on_the_results": {"notes": ["Part of Ho 5d lies far down, among the s bands, which pull its lower mark down to −10.4 eV, and can pull its centre too, which comes out at −3.74 eV, so neither is given as a value.", "Within 1.5 eV of the Fermi level the density of states, per eV and atom and averaged over about 0.1 eV, is highest (1.77) at −1.20 eV. Within 1.5 eV of the Fermi level it is lowest (0.21) at +0.10 eV."]}, "run_times": {"this_property": ["Our DFT code, r²SCAN single point with density of states (72 atoms, 90 k-points, 432-point k-mesh for the density of states, spin-polarised): 3.6 h on 16 vCPUs (Intel Xeon)."]}}